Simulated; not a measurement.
{"formula": "RbTiO(PO4)", "space_group": "Pna2_1", "property": "the elastic constants, and the bulk, shear and Young's moduli", "method": {"name": "small strains, starting from the crystal as relaxed in rev-vdW-DF2", "program": "VASP 6.6.1", "run_in": "rev-vdW-DF2", "as_run": ["VASP strained the relaxed crystal, in rev-vdW-DF2."], "in_general": "The cell is strained slightly along each independent direction, its atoms are relaxed, and the elastic constants are read from the stresses, in the ground state's own method and magnetic order. The moduli are Hill's means for a dense polycrystal at 0 K. They say how a perfect crystal gives at first, and nothing of when it yields or breaks. Our DFT code, VASP or ABINIT gives the forces and stresses, and our own scripts fit the constants to them. Outside our DFT code they also relax the atoms, and they correct VASP's stress for its cutoff."}, "notes": ["VASP strained the relaxed crystal, in rev-vdW-DF2."], "values": {"bulk_modulus_in_GPa": 85, "shear_modulus_in_GPa": 52, "Young's_modulus_in_GPa": 129}, "structure": {"cell": {"a": 13.007, "b": 6.535, "c": 10.576}, "sites": [["Rb", "4a", 0.1067, 0.1913, 0], ["Rb", "4a", 0.116, 0.7827, 0.2484], ["Ti", "4a", 0.1281, 0.499, 0.5689], ["Ti", "4a", 0.2467, 0.7625, 0.8184], ["P", "4a", 0.0005, 0.3334, 0.3138], ["P", "4a", 0.1797, 0.0029, 0.5614], ["O", "4a", 0.013, 0.4806, 0.4261], ["O", "4a", 0.0131, 0.5399, 0.69], ["O", "4a", 0.095, 0.8071, 0.8352], ["O", "4a", 0.0983, 0.2005, 0.2936], ["O", "4a", 0.1121, 0.1923, 0.5903], ["O", "4a", 0.1134, 0.813, 0.5306], ["O", "4a", 0.2202, 0.4597, 0.4318], ["O", "4a", 0.2225, 0.551, 0.6852], ["O", "4a", 0.2484, 0.4602, 0.1757], ["O", "4a", 0.248, 0.5435, 0.9461]], "relaxed_in": "rev-vdW-DF2", "starting_structure": "a measured one from the Crystallography Open Database"}, "notes_on_the_results": {"notes": ["Elastic constants in GPa (atoms relaxed under strains of about 1%, x along a and y in the plane of a and b): C₁₁ = 158, C₁₂ = 41.6, C₁₃ = 46.5, C₂₂ = 156, C₂₃ = 56.4, C₃₃ = 161, C₄₄ = 53.5, C₅₅ = 52.4, C₆₆ = 44.7.", "A polycrystal, by Hill's mean: bulk modulus 84.7 GPa, shear modulus 51.9 GPa, Young's modulus 129 GPa, Poisson's ratio 0.25."]}, "run_times": {"this_calculation": ["The learned potential PET-OMat, finite-difference Hessian to precondition DFT's relaxation, 7 runs (64 atoms): 18 to 43 s each on 4 vCPUs, summing to 4.5 min.", "VASP, rev-vdW-DF2 relaxation in a fixed cell for the elastic constants, 7 runs (64 atoms, 24 k-points): from 24 min (2 steps) to 73 min (4 steps) on 32 vCPUs, summing to 6.7 h.", "Together these used 216 vCPU-hours."]}}